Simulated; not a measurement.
{"material": "amorphous SiO₂/largely crystalline HfO₂ with an oxide layer of 75% Sr and 25% Ti", "family": "dipole layers between amorphous silica and largely crystalline hafnia", "design": {"dopant": "Ti", "codopant": "Sr", "share": 75}, "added_cations_1e14_per_cm2": {"Sr": 5.44, "Ti": 1.81}, "method": "Learned potentials made this structure. NEP89 quenched the two films, and PET-MAD relaxed them, and then, with every mass set to 25 u, melted the middle of the stack at 5000 K, held it at 3200 K for 4.5 ps, cooled it to 1400 K in 9 ps and then to 100 K, and relaxed it. r²SCAN at 500 eV (PAW, Γ point, dipole correction) then relaxed it for up to 12 steps, towards 0.12 eV/Å. Atoms tagged 0 stayed where the potentials put them, and those tagged 2 moved as one body. The undoped stacks' and crystalline oxides' values were calculated beforehand in the DFT code, with the same PAW files. A threshold shift is the vacuum step of a blank, which is the same stack with a layer of HfO₂, less this stack's.", "check_against_measurements": "This method missed its check: for six elements, differences between mean shifts were 0.32 V off, where 0.25 was allowed and predicting no change gives 0.44. That supports a large change's direction, and not its size. The other quantities are unchecked. Measured with Sr alone, in other stacks: the most negative of five caps of unknown dose (Kirsch et al., Applied Physics Letters, 2008), whose shifts were 0.25 to 0.6 V in size (Sivasubramani et al., VLSI Symposium 2007). Measured with Ti alone, in other stacks: about +0.25 V for 1 nm of its oxide (Maeng et al., Applied Physics Letters 96, 082905, 2010).", "limits": "There is no silicon channel, gate metal or fixed charge, and the layer was put at the interface by hand. The potentials have no explicit long-range electrostatics. PET-MAD's energies favour large dipoles more than r²SCAN's do, so it probably exaggerates differences between layers. The slab's free faces can set its gap. The melt's height is fixed by an assumed volume for each oxide, which the added thickness mostly repeats.", "note": "This is one small glass. Its step scatters from glass to glass by 0.6 to 1.2 V, depending on the layer, so only the mean of many is a prediction. A state's shares are as the DFT code divides it among the atoms, and another division would give other shares.", "zero_of_the_shifts": "The blank only adds HfO₂ to HfO₂, which should shift nothing, yet its vacuum step lies 0.26 ± 0.05 V from that of the stack with no layer, for an unknown cause. So the zero of these shifts is unsure by about that much, and those from the blank were mostly more negative than the measured ones.", "threshold_shift_of_all_cells_V": {"mean": -0.927, "standard_error": 0.08, "cells": 128, "mean_from_the_stack_with_no_layer": -0.662}, "r2SCAN": {"vacuum_step_hafnia_less_silica_eV": 0.166, "slab_gap_eV": 3.248, "highest_filled_state_shares": {"Si": 0.0, "O": 0.95, "Hf": 0.05, "Sr": 0.0, "Ti": 0.0}, "lowest_empty_state_shares": {"Si": 0.0, "O": 0.22, "Hf": 0.05, "Sr": 0.0, "Ti": 0.73}, "threshold_shift_V": -1.71, "largest_force_left_eV_per_angstrom": 0.093, "dopants": {"Sr": {"effective_coordination_number": 4.66, "oxygen_bond_angstrom": 2.51, "share_of_its_oxygens_on_Si": 0.45, "share_of_its_oxygens_on_Hf": 0.45}, "Ti": {"effective_coordination_number": 4.04, "oxygen_bond_angstrom": 1.838, "share_of_its_oxygens_on_Si": 0.12, "share_of_its_oxygens_on_Hf": 0.5}}, "Si_O_Si_bridges": 45, "oxygens_on_one_Si": 6, "O_O_bonds": 0}, "structure_from_the_learned_potentials": {"cell_angstrom": [10.5, 10.5, 29.0], "elements": "Si O Si Si Si O O O O Si O O Si O O O O O Si O O Si O O Si Si O Si O Si O O O O Si O O Si O Si O O O Si Si O Si Si Si O Si O O O Si O O O O O O O O Si O O O O O Si O O Hf O Hf O O O O O O Hf O O O Hf Hf O Hf O O Hf Hf Hf O O Hf O Hf O O Hf Hf Hf O Hf O O O Hf O O Hf Hf Hf O O O O O O Hf O O Hf O O O O O O O O O O Hf O O Hf Hf O O O O Sr O O Sr O O Sr Ti Sr O O Sr O Ti Sr O O O", "tags": "000010011100010000011100110110011101101110000110110000111001101111001000221212122212212122222111211121122122221122122121122111222221111112111111111111111111111111", "positions_angstrom": [[8.664, 9.329, 6.193], [10.185, 8.838, 6.132], [7.684, 6.596, 6.046], [7.259, 2.282, 8.472], [6.678, 8.942, 11.035], [2.057, 10.131, 6.114], [5.978, 1.662, 7.678], [2.791, 4.984, 10.733], [6.158, 5.42, 13.239], [2.822, 2.39, 9.006], [9.453, 3.037, 5.199], [3.985, 9.291, 7.589], [4.941, 5.082, 6.219], [9.948, 10.202, 9.791], [10.035, 4.465, 7.448], [1.264, 8.725, 8.178], [8.048, 9.364, 7.713], [1.68, 3.224, 8.245], [7.469, 8.053, 8.512], [4.103, 6.827, 12.168], [3.602, 7.35, 9.585], [2.368, 0.581, 11.348], [6.226, 5.941, 5.703], [8.746, 0.332, 5.583], [5.289, 4.34, 9.096], [3.887, 6.185, 10.707], [8.416, 2.32, 7.357], [8.755, 0.502, 10.551], [4.229, 3.151, 9.214], [5.539, 1.998, 6.132], [4.389, 0.881, 5.862], [0.838, 3.484, 12.12], [0.182, 7.865, 10.639], [7.715, 1.276, 9.604], [3.386, 0.126, 6.903], [2.294, 1.928, 10.44], [0.394, 4.85, 9.887], [2.026, 5.938, 6.067], [5.294, 9.329, 10.203], [5.539, 6.859, 13.066], [6.807, 3.702, 9.147], [6.88, 1.986, 5.21], [7.811, 8.13, 5.445], [4.512, 8.522, 8.89], [0.859, 4.606, 8.362], [9.389, 1.742, 11.401], [0.074, 2.045, 12.478], [1.22, 8.806, 6.556], [1.25, 4.815, 11.266], [5.275, 5.362, 10.352], [9.922, 4.499, 5.819], [8.8, 5.603, 5.424], [1.813, 5.718, 7.668], [5.887, 7.891, 8.372], [10.23, 7.061, 12.074], [9.947, 2.174, 13.925], [7.708, 10.162, 11.521], [4.932, 5.23, 7.823], [3.539, 5.602, 5.601], [1.186, 0.861, 12.443], [5.225, 0.288, 14.69], [0.9, 5.006, 5.303], [1.994, 9.782, 10.443], [0.697, 9.088, 9.726], [7.739, 8.132, 10.076], [10.326, 7.916, 13.424], [4.967, 3.49, 5.908], [1.839, 7.519, 5.814], [1.124, 6.078, 12.253], [8.409, 1.913, 5.786], [7.998, 6.759, 7.66], [3.024, 1.074, 8.147], [6.298, 5.324, 22.275], [7.41, 3.574, 21.984], [4.677, 0.047, 19.774], [10.131, 0.072, 21.787], [1.418, 5.541, 15.594], [7.74, 1.825, 23.798], [8.394, 3.339, 18.844], [4.931, 1.822, 23.75], [10.13, 3.567, 21.783], [3.634, 0.072, 23.374], [5.044, 7.45, 14.466], [2.162, 0.071, 21.982], [7.411, 0.076, 21.985], [2.225, 9.052, 17.519], [1.046, 1.821, 22.264], [6.201, 5.081, 20.119], [1.048, 8.822, 22.266], [2.489, 8.823, 23.796], [2.489, 1.824, 23.79], [8.886, 3.572, 23.372], [1.048, 5.32, 22.265], [10.211, 3.747, 19.56], [2.969, 3.215, 16.694], [7.184, 1.928, 16.247], [6.299, 8.826, 22.273], [6.701, 8.99, 16.425], [0.043, 7.076, 19.555], [9.22, 5.715, 18.762], [4.882, 0.074, 21.791], [5.668, 7.103, 16.387], [2.434, 5.17, 17.355], [8.885, 0.074, 23.374], [7.742, 5.323, 23.801], [2.192, 1.941, 18.049], [10.183, 1.823, 23.743], [4.932, 5.323, 23.749], [2.16, 7.072, 21.983], [6.295, 1.825, 22.274], [5.892, 3.604, 18.004], [1.312, 8.651, 15.855], [3.634, 7.071, 23.375], [3.632, 3.572, 23.374], [10.218, 10.469, 19.572], [10.129, 7.071, 21.783], [4.932, 8.821, 23.746], [6.241, 9.184, 20.119], [2.489, 5.322, 23.795], [3.301, 0.466, 16.907], [6.06, 1.849, 20.108], [8.888, 7.072, 23.374], [7.742, 8.828, 23.8], [0.573, 1.85, 20.0], [4.774, 3.626, 19.726], [3.22, 4.574, 19.117], [4.881, 7.072, 21.79], [10.184, 5.32, 23.74], [4.881, 3.572, 21.791], [2.161, 3.574, 21.978], [10.184, 8.817, 23.742], [8.42, 0.413, 18.782], [0.805, 8.88, 20.175], [0.819, 3.535, 17.932], [3.548, 1.822, 19.467], [7.292, 9.041, 18.447], [0.808, 5.304, 20.203], [7.41, 7.075, 21.99], [7.131, 1.913, 18.178], [7.28, 5.221, 18.408], [5.796, 0.209, 18.018], [6.398, 2.177, 12.986], [1.451, 7.058, 18.096], [4.172, 5.8, 16.64], [1.584, 3.324, 14.721], [0.972, 0.196, 18.004], [7.042, 5.592, 16.37], [2.405, 7.456, 14.146], [3.794, 2.761, 13.897], [3.793, 0.443, 12.041], [7.573, 4.246, 11.82], [4.913, 10.183, 16.376], [10.049, 7.123, 15.786], [9.241, 8.508, 18.701], [3.349, 9.314, 19.233], [5.497, 3.777, 15.496], [6.575, 7.158, 18.312], [4.775, 1.466, 13.281], [7.862, 0.743, 14.344], [6.398, 8.053, 12.331], [4.078, 8.562, 16.635], [9.042, 6.039, 11.874]]}, "structure_after_r2SCAN": {"cell_angstrom": [10.5, 10.5, 29.0], "elements": "Si O Si Si Si O O O O Si O O Si O O O O O Si O O Si O O Si Si O Si O Si O O O O Si O O Si O Si O O O Si Si O Si Si Si O Si O O O Si O O O O O O O O Si O O O O O Si O O Hf O Hf O O O O O O Hf O O O Hf Hf O Hf O O Hf Hf Hf O O Hf O Hf O O Hf Hf Hf O Hf O O O Hf O O Hf Hf Hf O O O O O O Hf O O Hf O O O O O O O O O O Hf O O Hf Hf O O O O Sr O O Sr O O Sr Ti Sr O O Sr O Ti Sr O O O", "tags": "000010011100010000011100110110011101101110000110110000111001101111001000221212122212212122222111211121122122221122122121122111222221111112111111111111111111111111", "positions_angstrom": [[8.664, 9.329, 6.193], [10.185, 8.838, 6.132], [7.684, 6.596, 6.046], [7.259, 2.282, 8.472], [6.661, 9.042, 11.0], [2.057, 10.131, 6.114], [5.978, 1.662, 7.678], [2.745, 5.069, 10.744], [5.974, 5.777, 13.431], [2.806, 2.386, 9.015], [9.453, 3.037, 5.199], [3.985, 9.291, 7.589], [4.941, 5.082, 6.219], [9.968, 10.245, 9.831], [10.035, 4.465, 7.448], [1.264, 8.725, 8.178], [8.048, 9.364, 7.713], [1.68, 3.224, 8.245], [7.469, 8.053, 8.512], [3.994, 7.005, 12.149], [3.585, 7.367, 9.558], [2.292, 0.678, 11.416], [6.226, 5.941, 5.703], [8.746, 0.332, 5.583], [5.263, 4.355, 9.118], [3.844, 6.255, 10.736], [8.416, 2.32, 7.357], [8.776, 0.562, 10.597], [4.202, 3.164, 9.251], [5.539, 1.998, 6.132], [4.389, 0.881, 5.862], [0.811, 3.544, 12.075], [0.234, 7.855, 10.574], [7.768, 1.302, 9.588], [3.386, 0.126, 6.903], [2.211, 1.96, 10.426], [0.37, 4.902, 9.866], [2.026, 5.938, 6.067], [5.267, 9.392, 10.158], [5.354, 7.192, 13.121], [6.776, 3.712, 9.127], [6.88, 1.986, 5.21], [7.811, 8.13, 5.445], [4.512, 8.522, 8.89], [0.859, 4.606, 8.362], [9.354, 1.784, 11.489], [0.025, 2.161, 12.566], [1.22, 8.806, 6.556], [1.204, 4.886, 11.258], [5.228, 5.396, 10.378], [9.922, 4.499, 5.819], [8.8, 5.603, 5.424], [1.813, 5.718, 7.668], [5.887, 7.891, 8.372], [10.247, 7.193, 12.061], [9.902, 2.486, 13.981], [7.679, 10.234, 11.495], [4.932, 5.23, 7.823], [3.539, 5.602, 5.601], [1.094, 0.933, 12.496], [4.985, 1.198, 14.759], [0.9, 5.006, 5.303], [1.989, 9.839, 10.517], [0.719, 9.138, 9.737], [7.716, 8.177, 10.074], [10.385, 8.212, 13.28], [4.967, 3.49, 5.908], [1.839, 7.519, 5.814], [1.037, 6.098, 12.306], [8.409, 1.913, 5.786], [7.998, 6.759, 7.66], [3.024, 1.074, 8.147], [6.005, 6.391, 22.262], [7.117, 4.642, 21.972], [4.369, 1.087, 19.757], [9.838, 1.139, 21.774], [1.158, 6.45, 15.566], [7.447, 2.892, 23.786], [8.105, 4.368, 18.826], [4.638, 2.889, 23.738], [9.837, 4.634, 21.77], [3.341, 1.139, 23.361], [4.846, 8.029, 14.384], [1.868, 1.138, 21.969], [7.118, 1.144, 21.972], [1.837, 10.029, 17.446], [0.753, 2.888, 22.251], [5.902, 6.12, 20.103], [0.755, 9.889, 22.254], [2.196, 9.89, 23.784], [2.196, 2.891, 23.777], [8.593, 4.639, 23.359], [0.755, 6.388, 22.252], [9.915, 4.799, 19.561], [2.644, 4.194, 16.632], [6.915, 2.966, 16.24], [6.006, 9.893, 22.26], [6.38, 9.965, 16.408], [-0.258, 8.12, 19.568], [8.924, 6.745, 18.768], [4.589, 1.142, 21.778], [5.369, 8.064, 16.386], [2.118, 6.147, 17.361], [8.592, 1.141, 23.361], [7.449, 6.39, 23.788], [1.857, 2.941, 18.016], [9.89, 2.89, 23.73], [4.639, 6.39, 23.737], [1.867, 8.139, 21.97], [6.002, 2.892, 22.261], [5.59, 4.623, 18.003], [0.914, 9.589, 15.789], [3.341, 8.138, 23.362], [3.339, 4.639, 23.361], [9.901, 11.499, 19.571], [9.836, 8.138, 21.77], [4.639, 9.888, 23.734], [5.94, 10.234, 20.104], [2.196, 6.389, 23.783], [2.929, 1.474, 16.818], [5.758, 2.88, 20.087], [8.595, 8.139, 23.362], [7.449, 9.895, 23.788], [0.278, 2.884, 19.969], [4.477, 4.653, 19.72], [2.907, 5.565, 19.11], [4.588, 8.139, 21.777], [9.891, 6.387, 23.727], [4.588, 4.639, 21.779], [1.868, 4.641, 21.966], [9.891, 9.884, 23.73], [8.121, 1.434, 18.72], [0.543, 9.933, 20.139], [0.527, 4.577, 17.936], [3.249, 2.84, 19.396], [6.972, 10.053, 18.442], [0.516, 6.356, 20.19], [7.117, 8.142, 21.978], [6.838, 2.939, 18.179], [6.984, 6.236, 18.41], [5.481, 1.237, 17.99], [6.196, 2.636, 12.819], [1.122, 8.068, 18.057], [3.857, 6.796, 16.672], [1.332, 4.254, 14.568], [0.632, 1.195, 17.971], [6.745, 6.581, 16.369], [2.251, 8.357, 14.24], [3.552, 3.452, 13.703], [3.696, 0.692, 12.171], [7.346, 4.632, 11.884], [4.523, 11.15, 16.414], [9.767, 7.872, 15.673], [8.896, 9.547, 18.82], [3.118, 10.345, 19.048], [5.121, 4.634, 15.545], [6.253, 8.169, 18.298], [4.535, 2.095, 13.201], [7.564, 1.503, 14.564], [6.344, 8.172, 12.288], [3.682, 9.514, 16.433], [8.987, 6.251, 11.94]]}, "run_times": ["melt and quench of 2 cells with the learned potential PET-MAD, 64 runs (162 atoms): 2,042 to 5,028 s each on 4 vCPUs (AMD EPYC, Intel Xeon).", "r²SCAN relaxation, 128 runs (162 atoms): 118 to 1,230 s each on 16 vCPUs (AMD EPYC, Intel Xeon).", "HSE06 single point, 4 runs (162 atoms): 370 to 527 s each on 16 vCPUs (AMD EPYC)."]}